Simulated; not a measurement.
{"material": "HfC on 6H-SiC(000-1)", "family": "contacts to silicon carbide", "design": {"semiconductor": "6H-SiC", "face": "(000-1)", "contact": "HfC"}, "name": "HfC on 6H-SiC(000-1)", "semiconductor": "6H-SiC", "semiconductor_face": "(000-1)", "contact": "HfC", "contact_structure": "rock salt", "contact_space_group": "Fm-3m", "spin": "none, so any magnetic order is left out", "terminating_element": null, "segregated_element": null, "method": "Periodic cells of alternating semiconductor and contact, each with two interfaces and its own orientation of the contact, which takes the strain. The learned potential PET-MAD chose each cell's endings and arrangement. Our DFT code then relaxed all but the semiconductor's middle in r²SCAN (PAW, 480 eV). A barrier joins r²SCAN's Fermi level to the bulk's HSE06 band edges through the electrostatic potential in that middle, with spin–orbit coupling in the valence edge. It is the named face's, and the interface energy is the mean of that face's and the opposite one's. The interface energy is against the bulk semiconductor and the strained contact, whose strain energy is the learned potential's, at the chemical potentials given, which are in the middle of any range that is left free, and against the pure element for any added atoms. That with no reservoir has each cell at the potentials that favour it least, of those that the two crystals allow. A relaxation has settled once its forces are under 0.12 eV/Å and the next step promises under 0.03 eV, or once they are under 0.35 eV/Å and two steps have gained under 0.03 eV.", "check_against_measurements": {"summary": "This method failed its comparison with measurements on such contacts. Against 8 published barriers of cleanly laid or reacted contacts on bare 6H-SiC, it was 0.39 eV off (root mean square), and 0.18 eV too high on average. Seven more, on oxygen-covered 3C-SiC, were 0.71 eV too low. Over all 15, the difference between two contacts was 0.51 eV off, which is worse than the 0.41 eV of predicting none, and had the right sign in only 12 of 23 pairs that differ by 0.2 eV or more. Most compounds, and interface energies, are unchecked. The calculated gaps are 0.11 to 0.14 eV under the measured ones in Hara's thesis (Kyoto University). So these values are this method's, and aren't known to be a real contact's.", "properties": {}}, "notes": ["with one cell, the barrier is that of the arrangement found, and another search could give a different one", "on this polar face the barrier is rough, as the potential's slope in the semiconductor's middle is followed in a straight line to the face", "every interface is clean and at 0 K; the search lets the outer 3 to 4 Å of each crystal mix, which for a reactive metal can take up most or all of the contact, as that may be only 11 Å thick", "the search is short and can miss the lowest arrangement, and the barriers have no image lowering or band bending", "the k-mesh is shifted to leave out the zone's centre, so states at a band's very edge aren't sampled; a negative barrier means that the Fermi level lies in the band, and its size is rough", "VASP supplied the band edges' small steps from the k-mesh to the true extrema, and the spin–orbit shift", "the search could add or remove outer atoms, so the element that meets the contact needn't be the one that usually ends this face"], "caution": "Some of these results are doubtful; see the notes after them.", "electron_barrier_eV": -0.05, "hole_barrier_eV": 2.96, "hse06_band_gap_eV": 2.91, "interface_energy_J_per_m2": 1.66, "interface_energy_with_no_reservoir_J_per_m2": 2.0, "values_are": "means over the cells", "cells_without_a_result": 0, "barrier_standard_error_eV": 0.27, "barrier_standard_error_is": "from the 0.27 eV by which such a contact's cells usually scatter", "chemical_potentials_against_the_elements_eV": {"Si": -0.36, "C": -0.36, "Hf": -1.93}, "cells": [{"contact_face": "(111)", "contact_strains_percent": [-6.2, -6.2], "area_angstrom2": 24.6, "formula": "C39Hf15Si27", "electron_barrier_eV": -0.05, "hole_barrier_eV": 2.96, "interface_energy_J_per_m2": 1.66, "rough_electron_barrier_at_the_opposite_face_eV": 1.15, "k_mesh": [6, 6, 1], "largest_force_eV_per_angstrom": 0.081, "relaxation_settled": true, "thickest_mixed_layer_angstrom": 0.0, "contact_atoms": 30, "contact_atoms_over_3.6_angstrom_from_the_semiconductors": 21, "structure_from_the_learned_potential": {"lattice_angstrom": [[4.615, 2.664, 0.0], [-4.615, 2.664, 0.0], [-1.542, -0.895, 35.595]], "species": ["Hf", "Hf", "Hf", "C", "C", "C", "Hf", "Hf", "Hf", "Si", "Si", "Si", "C", "C", "C", "Si", "Si", "Si", "C", "C", "C", "Si", "Si", "Si", "C", "C", "C", "Si", "Si", "Si", "C", "C", "C", "Si", "Si", "Si", "C", "C", "C", "Si", "Si", "Si", "C", "C", "C", "Si", "Si", "Si", "C", "C", "C", "Si", "Si", "Si", "C", "C", "C", "Si", "Si", "Si", "C", "C", "C", "Hf", "Hf", "Hf", "C", "C", "C", "Hf", "Hf", "Hf", "C", "C", "C", "Hf", "Hf", "Hf", "C", "C", "C"], "cartesian_positions_angstrom": [[-1.536, 0.891, -12.723], [0.003, 3.555, -12.723], [-3.074, 3.555, -12.723], [1.54, 4.442, -11.307], [-1.537, 4.442, -11.307], [0.001, 1.778, -11.307], [1.538, 2.669, -10.017], [-1.538, 2.669, -10.017], [-4.615, 2.669, -10.017], [3.077, 3.554, -7.867], [-3.077, 3.554, -7.867], [-0.0, 3.554, -7.867], [4.616, 2.666, -7.259], [1.539, 2.666, -7.259], [-1.538, 2.666, -7.259], [-1.537, 2.666, -5.35], [0.001, 0.002, -5.35], [1.539, 2.666, -5.35], [1.539, 0.889, -4.731], [-1.538, 0.889, -4.731], [0.0, 3.553, -4.732], [1.538, 0.888, -2.831], [-1.538, 0.888, -2.831], [0.0, 3.553, -2.831], [0.0, 1.776, -2.204], [1.538, 4.441, -2.204], [-1.538, 4.441, -2.204], [0.0, 1.776, -0.317], [1.538, 4.441, -0.317], [-1.538, 4.441, -0.317], [-1.538, 2.664, 0.307], [0.0, 0.0, 0.307], [1.538, 2.664, 0.307], [-1.538, 2.664, 2.2], [0.0, 0.0, 2.2], [1.538, 2.664, 2.2], [0.0, 1.776, 2.831], [1.538, 4.441, 2.831], [-1.538, 4.441, 2.831], [0.0, 1.774, 4.716], [1.538, 4.438, 4.716], [-1.538, 4.438, 4.716], [1.538, 0.886, 5.349], [-1.538, 0.886, 5.349], [0.0, 3.55, 5.349], [-0.0, 3.548, 7.227], [-1.538, 0.884, 7.227], [1.538, 0.884, 7.227], [1.538, 2.66, 7.865], [-0.0, -0.004, 7.865], [-1.539, 2.66, 7.866], [1.538, 2.66, 9.738], [-4.615, 2.66, 9.738], [-1.538, 2.66, 9.738], [-1.538, 0.883, 10.386], [-0.0, 3.547, 10.386], [1.538, 0.883, 10.386], [-1.539, 0.884, 12.245], [-0.001, 3.549, 12.245], [1.537, 0.884, 12.245], [-3.078, 1.772, 12.922], [-1.539, 4.437, 12.922], [-0.001, 1.772, 12.922], [1.534, 2.662, 14.679], [-1.542, 2.662, 14.679], [-0.004, -0.003, 14.679], [-0.005, 3.548, 15.927], [1.534, 0.884, 15.927], [-1.543, 0.884, 15.927], [-0.002, 1.773, 17.372], [-3.079, 1.773, 17.372], [-1.541, 4.437, 17.372], [-0.003, 5.324, 18.729], [1.535, 2.659, 18.729], [-1.542, 2.659, 18.729], [-0.002, 3.55, 20.12], [-3.078, 3.55, 20.12], [-1.54, 0.885, 20.12], [-0.002, 1.77, 21.506], [1.536, 4.435, 21.506], [-1.541, 4.435, 21.506]]}, "structure_relaxed_in_r2scan": {"lattice_angstrom": [[4.615, 2.664, 0.0], [-4.615, 2.664, 0.0], [-1.539, -0.889, 35.639]], "species": ["Hf", "Hf", "Hf", "C", "C", "C", "Hf", "Hf", "Hf", "Si", "Si", "Si", "C", "C", "C", "Si", "Si", "Si", "C", "C", "C", "Si", "Si", "Si", "C", "C", "C", "Si", "Si", "Si", "C", "C", "C", "Si", "Si", "Si", "C", "C", "C", "Si", "Si", "Si", "C", "C", "C", "Si", "Si", "Si", "C", "C", "C", "Si", "Si", "Si", "C", "C", "C", "Si", "Si", "Si", "C", "C", "C", "Hf", "Hf", "Hf", "C", "C", "C", "Hf", "Hf", "Hf", "C", "C", "C", "Hf", "Hf", "Hf", "C", "C", "C"], "cartesian_positions_angstrom": [[-1.538, 0.888, -12.785], [0.0, 3.552, -12.785], [-3.076, 3.552, -12.785], [1.539, 4.441, -11.372], [-1.538, 4.441, -11.372], [0.0, 1.777, -11.372], [1.539, 2.662, -10.076], [-1.538, 2.662, -10.076], [-4.615, 2.662, -10.076], [3.077, 3.551, -7.879], [-3.076, 3.551, -7.879], [0.001, 3.551, -7.879], [4.615, 2.664, -7.233], [1.539, 2.663, -7.233], [-1.537, 2.664, -7.233], [-1.538, 2.665, -5.349], [0.0, 0.001, -5.349], [1.538, 2.665, -5.349], [1.539, 0.889, -4.715], [-1.538, 0.888, -4.715], [0.0, 3.553, -4.715], [1.538, 0.888, -2.831], [-1.538, 0.888, -2.831], [0.0, 3.553, -2.831], [0.0, 1.776, -2.204], [1.538, 4.441, -2.204], [-1.538, 4.441, -2.204], [0.0, 1.776, -0.317], [1.538, 4.441, -0.317], [-1.538, 4.441, -0.317], [-1.538, 2.664, 0.307], [0.0, 0.0, 0.307], [1.538, 2.664, 0.307], [-1.538, 2.664, 2.2], [0.0, 0.0, 2.2], [1.538, 2.664, 2.2], [0.0, 1.776, 2.831], [1.538, 4.441, 2.831], [-1.538, 4.441, 2.831], [0.0, 1.775, 4.713], [1.539, 4.44, 4.713], [-1.538, 4.44, 4.713], [1.539, 0.887, 5.347], [-1.538, 0.887, 5.347], [0.0, 3.552, 5.347], [0.0, 3.552, 7.228], [-1.538, 0.887, 7.228], [1.539, 0.887, 7.228], [1.539, 2.664, 7.862], [0.0, -0.001, 7.862], [-1.538, 2.664, 7.862], [1.538, 2.665, 9.748], [-4.615, 2.665, 9.748], [-1.539, 2.665, 9.748], [-1.539, 0.889, 10.384], [-0.0, 3.553, 10.384], [1.538, 0.889, 10.384], [-1.538, 0.886, 12.259], [0.0, 3.551, 12.259], [1.538, 0.886, 12.259], [-3.076, 1.774, 12.925], [-1.538, 4.439, 12.925], [0.0, 1.774, 12.925], [1.538, 2.658, 14.682], [-1.538, 2.658, 14.683], [-0.0, -0.007, 14.682], [-0.0, 3.549, 15.94], [1.538, 0.884, 15.94], [-1.538, 0.884, 15.94], [-0.0, 1.772, 17.387], [-3.077, 1.772, 17.387], [-1.538, 4.436, 17.387], [-0.0, 5.325, 18.722], [1.538, 2.66, 18.722], [-1.539, 2.66, 18.722], [-0.0, 3.551, 20.125], [-3.077, 3.551, 20.125], [-1.539, 0.887, 20.125], [-0.0, 1.774, 21.486], [1.538, 4.438, 21.486], [-1.539, 4.438, 21.486]]}}], "notes_on_the_results": {"notes": ["at electron barriers under 0.04 eV the Fermi level is inside r²SCAN's own conduction band, whose electrons may hold the barrier up", "the search could add or remove atoms at the chemical potentials given, as if from a reservoir, and the interface energy includes what that gained; had the two crystals been their only source, with pure elements left over, the same cells would give 2.00 J/m², or less if those elements reacted in turn"]}, "run_times": ["structure search with the learned potential PET-MAD, 2 runs (81 to 189 atoms): 490 to 1,130 s each on 16 vCPUs (AMD EPYC).", "r²SCAN relaxation in our DFT code (81 atoms): 93 s on 16 vCPUs (AMD EPYC).", "r²SCAN single point in our DFT code (81 atoms): 154 s on 16 vCPUs (AMD EPYC)."]}